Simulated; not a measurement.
{"formula": "LiYbPb", "space_group": "P-6m2", "property": "a calculation that gave no result", "of": {"calculation": "a metal's optical spectrum", "settings": {"wavelength": 633, "thickness": 10, "windows": true}}, "method": {"name": "a metal's optical spectrum, for the crystal as relaxed in r²SCAN", "program": "dft"}, "notes": ["The remaining notes are on the crystal's structure and ground state.", "r²SCAN binds trivalent Yb too weakly, by about 0.6 eV for each Yb atom beyond its usual error, and divalent YbCl₂ by 0.4, in our tests against measurement. It also puts Yb's filled 4f levels too high, which narrows the gap of a compound of divalent Yb or closes it."], "caution": "The crystal's structure or ground state is in some doubt; see the notes after the results.", "structure": {"cell": {"a": 4.872, "c": 10.8}, "sites": [["Li", "1a", 0, 0, 0], ["Li", "2h", "1/3", "2/3", 0.3052], ["Yb", "1f", "2/3", "1/3", 0.5], ["Yb", "2i", "2/3", "1/3", 0.1666], ["Pb", "1c", "1/3", "2/3", 0], ["Pb", "2g", 0, 0, 0.344]], "relaxed_in": "r²SCAN", "starting_structure": "a measured one from the Crystallography Open Database"}, "ground_state": {"method": "r²SCAN", "program": "dft", "energy_above_hull_meV_per_atom": 0, "magnetic_order": "antiferromagnetic"}, "notes_on_the_results": {"notes": ["It was stopped before it finished.", "The remaining notes are on the crystal's structure and ground state.", "Learned potentials relaxed some other structures of this formula and put them higher, and DFT didn't calculate them, so one may still be lower.", "DFT often gives a metal weak moments that the real one lacks, so this one's may not be real.", "Spin–orbit coupling takes the ground state's density of states at the Fermi level from 1.24 to 4.25 per eV per atom. So large a change may come from a sharp peak, and is then unreliable.", "Spin–orbit coupling takes the ground state's largest spin moment from 0.21 to 0.14 μB."]}, "run_times": {"this_calculation": ["r²SCAN single point with independent-particle optics, with its SCF unconverged (18 atoms, 300 k-points, 153 empty bands, spin-polarised): 6.1 min on 16 vCPUs (AMD EPYC).", "r²SCAN single point with independent-particle optics, unfinished (18 atoms, 300 k-points, 153 empty bands, spin-polarised): 7.5 h on 16 vCPUs (AMD EPYC).", "Together these used 122 vCPU-hours."]}}